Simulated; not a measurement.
{"material": "amorphous Y₁O₁.₂₉N₀.₁₄ on 4H-SiC", "family": "amorphous insulators on GaN and silicon carbide", "design": {"channel": "4H-SiC", "host": "Y", "guest": "Y", "share": 0.1, "nitrogen": 0.1}, "what": "one periodic stack of amorphous Y₁O₁.₂₉N₀.₁₄ and 4H-SiC(0001), with two interfaces", "formula": "Y38C120H24N6O60Si120", "method": "Quenched from the melt with the learned potential PET-MAD, and partly relaxed in r²SCAN with the channel's inner planes held. The barriers use this stack's line-up, HSE06 edges for the channel, and dielectric-dependent PBE0 edges for the vibrating glass. The channel is two mirrored halves, whose backs are capped with hydrogen and face each other across a gap.", "check_against_measurements": {"summary": "Barriers for holes were compared with 18 photoemission values from three groups, mostly of simple oxides on GaN. A change of insulator within one group's values was 0.63 eV off, against 1.03 eV for predicting no change, but among the metal oxides alone it was hardly better than predicting no change. Barriers for electrons failed the same check (1.6 eV off, no better than no change), and oxynitrides, the interface's own dipole and the other properties are unchecked.", "properties": {"barrier for holes": {"bar": "missed, with an error in a change of 0.63 eV, where 0.5 was allowed and predicting no change gives 1.03", "least_change_taken_as_resolved": "0.65 eV"}}, "failed": {"barrier for electrons": "an error in a change of 1.63 eV, against a bar of 0.50 and 1.60 for predicting no change"}}, "known_limit": "Against 12 measured cases on GaN and SiC, ten of this method's conduction edges were within about 0.8 eV, as often high as low. MgO's was about 3 eV too low, and that of an oxide of Al and Ti 1.5 eV too high. So a change in the barrier for electrons between insulators was no better than predicting none.", "caveats": ["By our own rule, a cell is partly crystallised if its cations' strongest Bragg peak is over half a perfect crystal's. Glassy ones have 0.15 to 0.4 of it, and some lie between.", "The hybrid's gaps of these glasses can miss those of real films by about 2 eV either way. Silica's is 9.9 eV against a measured 8.9 (Afanas'ev and Stesmans, 2000), and MgO's barriers on GaN are 2.3 eV for holes and 0.1 for electrons, against a measured 1.2 and 2.8 (Supardan and colleagues, 2019)."], "quench_ps": 13.8, "partly_crystallised": false, "strongest_bragg_peak_of_the_cations": 0.371, "barriers_ev": {"electrons": 0.396, "holes": 0.773}, "r2scan_gap_at_one_k_point_ev": 1.328, "largest_force_left_ev_angstrom": 0.083, "structure_from_learned_potential": {"lattice_angstrom": [[9.228, 5.328, 0.0], [-9.228, 5.328, 0.0], [0.0, 0.0, 45.768]], "sites_fractional": [["Si", 0.0041, 0.501, 0.6024], ["Si", 0.1664, 0.8379, 0.5989], ["Si", 0.0044, 0.0046, 0.5979], ["Si", 0.1721, 0.3362, 0.5994], ["Si", 0.3323, 0.6722, 0.598], ["Si", 0.3384, 0.1707, 0.5998], ["Si", 0.5021, 0.5031, 0.5952], ["Si", 0.6652, 0.8339, 0.5966], ["Si", 0.5038, 0.0027, 0.6007], ["Si", 0.6711, 0.3407, 0.6006], ["Si", 0.8344, 0.6708, 0.6024], ["Si", 0.8396, 0.1696, 0.5992], ["C", 0.1645, 0.6684, 0.5854], ["C", 0.337, 0.0029, 0.5857], ["C", 0.1716, 0.1704, 0.5848], ["C", 0.3349, 0.5046, 0.5847], ["C", 0.5, 0.8365, 0.5843], ["C", 0.5036, 0.3364, 0.5852], ["C", 0.6703, 0.6689, 0.5846], ["C", 0.835, 0.002, 0.5847], ["C", 0.6711, 0.1713, 0.5864], ["C", 0.8384, 0.5053, 0.5873], ["C", 0.9988, 0.8351, 0.5853], ["C", 0.0042, 0.3365, 0.5859], ["Si", 0.1654, 0.6666, 0.5442], ["Si", 0.3341, 0.0004, 0.5444], ["Si", 0.1675, 0.1671, 0.5439], ["Si", 0.3334, 0.5006, 0.5434], ["Si", 0.4995, 0.8343, 0.5436], ["Si", 0.5007, 0.3335, 0.5438], ["Si", 0.6678, 0.6667, 0.5434], ["Si", 0.8337, 0.0008, 0.5436], ["Si", 0.6674, 0.1676, 0.5446], ["Si", 0.8349, 0.5013, 0.5452], ["Si", 0.9993, 0.8329, 0.5442], ["Si", 0.0003, 0.3341, 0.5444], ["C", 0.1667, 0.5, 0.5301], ["C", 0.3333, 0.8333, 0.5301], ["C", 0.1667, 1.0, 0.5301], ["C", 0.3333, 0.3333, 0.5301], ["C", 0.5, 0.6667, 0.5301], ["C", 0.5, 0.1667, 0.5301], ["C", 0.6667, 0.5, 0.5301], ["C", 0.8333, 0.8333, 0.5301], ["C", 0.6667, 1.0, 0.5301], ["C", 0.8333, 0.3333, 0.5301], ["C", 0.0, 0.6667, 0.5301], ["C", 0.0, 0.1667, 0.5301], ["Si", 0.1667, 0.5, 0.4887], ["Si", 0.3333, 0.8333, 0.4887], ["Si", 0.1667, 1.0, 0.4887], ["Si", 0.3333, 0.3333, 0.4887], ["Si", 0.5, 0.6667, 0.4887], ["Si", 0.5, 0.1667, 0.4887], ["Si", 0.6667, 0.5, 0.4887], ["Si", 0.8333, 0.8333, 0.4887], ["Si", 0.6667, 1.0, 0.4887], ["Si", 0.8333, 0.3333, 0.4887], ["Si", 0.0, 0.6667, 0.4887], ["Si", 0.0, 0.1667, 0.4887], ["C", 0.1667, 0.6667, 0.475], ["C", 0.3333, 0.0, 0.475], ["C", 0.1667, 0.1667, 0.475], ["C", 0.3333, 0.5, 0.475], ["C", 0.5, 0.8333, 0.475], ["C", 0.5, 0.3333, 0.475], ["C", 0.6667, 0.6667, 0.475], ["C", 0.8333, 0.0, 0.475], ["C", 0.6667, 0.1667, 0.475], ["C", 0.8333, 0.5, 0.475], ["C", 0.0, 0.8333, 0.475], ["C", 0.0, 0.3333, 0.475], ["Si", 0.1667, 0.6667, 0.4337], ["Si", 0.3333, 0.0, 0.4337], ["Si", 0.1667, 0.1667, 0.4337], ["Si", 0.3333, 0.5, 0.4337], ["Si", 0.5, 0.8333, 0.4337], ["Si", 0.5, 0.3333, 0.4337], ["Si", 0.6667, 0.6667, 0.4337], ["Si", 0.8333, 0.0, 0.4337], ["Si", 0.6667, 0.1667, 0.4337], ["Si", 0.8333, 0.5, 0.4337], ["Si", 0.0, 0.8333, 0.4337], ["Si", 0.0, 0.3333, 0.4337], ["C", 1.0, 0.5, 0.4201], ["C", 0.1667, 0.8333, 0.4201], ["C", 0.0, 0.0, 0.4201], ["C", 0.1667, 0.3333, 0.4201], ["C", 0.3333, 0.6667, 0.4201], ["C", 0.3333, 0.1667, 0.4201], ["C", 0.5, 0.5, 0.4201], ["C", 0.6667, 0.8333, 0.4201], ["C", 0.5, 1.0, 0.4201], ["C", 0.6667, 0.3333, 0.4201], ["C", 0.8333, 0.6667, 0.4201], ["C", 0.8333, 0.1667, 0.4201], ["Si", 1.0, 0.5, 0.3787], ["Si", 0.1667, 0.8333, 0.3787], ["Si", 0.0, 0.0, 0.3787], ["Si", 0.1667, 0.3333, 0.3787], ["Si", 0.3333, 0.6667, 0.3787], ["Si", 0.3333, 0.1667, 0.3787], ["Si", 0.5, 0.5, 0.3787], ["Si", 0.6667, 0.8333, 0.3787], ["Si", 0.5, 1.0, 0.3787], ["Si", 0.6667, 0.3333, 0.3787], ["Si", 0.8333, 0.6667, 0.3787], ["Si", 0.8333, 0.1667, 0.3787], ["C", 0.1667, 0.6667, 0.3649], ["C", 0.3333, 0.0, 0.3649], ["C", 0.1667, 0.1667, 0.3649], ["C", 0.3333, 0.5, 0.3649], ["C", 0.5, 0.8333, 0.3649], ["C", 0.5, 0.3333, 0.3649], ["C", 0.6667, 0.6667, 0.3649], ["C", 0.8333, 0.0, 0.3649], ["C", 0.6667, 0.1667, 0.3649], ["C", 0.8333, 0.5, 0.3649], ["C", 0.0, 0.8333, 0.3649], ["C", 0.0, 0.3333, 0.3649], ["H", 0.1667, 0.6667, 0.3415], ["H", 0.3333, 0.0, 0.3415], ["H", 0.1667, 0.1667, 0.3415], ["H", 0.3333, 0.5, 0.3415], ["H", 0.5, 0.8333, 0.3415], ["H", 0.5, 0.3333, 0.3415], ["H", 0.6667, 0.6667, 0.3415], ["H", 0.8333, 0.0, 0.3415], ["H", 0.6667, 0.1667, 0.3415], ["H", 0.8333, 0.5, 0.3415], ["H", 0.0, 0.8333, 0.3415], ["H", 0.0, 0.3333, 0.3415], ["Si", 0.9952, 0.5028, 0.0001], ["Si", 0.1667, 0.8355, 1.0], ["Si", 0.0014, 0.0027, 0.0029], ["Si", 0.1626, 0.3361, 0.9975], ["Si", 0.334, 0.6706, 0.9989], ["Si", 0.333, 0.1673, 0.9987], ["Si", 0.4947, 0.5028, 0.9985], ["Si", 0.6703, 0.8376, 0.998], ["Si", 0.5015, 0.0013, 0.9993], ["Si", 0.6633, 0.3349, 0.9997], ["Si", 0.8256, 0.6646, 0.9994], ["Si", 0.8317, 0.1713, 0.0005], ["C", 0.1654, 0.6686, 0.0135], ["C", 0.3331, 0.0017, 0.0134], ["C", 0.1688, 0.1712, 0.0133], ["C", 0.3295, 0.5014, 0.0132], ["C", 0.5025, 0.8353, 0.013], ["C", 0.4965, 0.3354, 0.0129], ["C", 0.663, 0.6685, 0.0132], ["C", 0.833, 0.0035, 0.0138], ["C", 0.6649, 0.1685, 0.0141], ["C", 0.8297, 0.5016, 0.0141], ["C", 0.9971, 0.8318, 0.0135], ["C", 0.9983, 0.3368, 0.0136], ["Si", 0.1666, 0.6668, 0.0547], ["Si", 0.3336, 0.0005, 0.0547], ["Si", 0.1674, 0.1678, 0.0547], ["Si", 0.3325, 0.5001, 0.0543], ["Si", 0.5007, 0.8334, 0.0544], ["Si", 0.4991, 0.3337, 0.0544], ["Si", 0.6654, 0.6668, 0.0545], ["Si", 0.8332, 0.0004, 0.0551], ["Si", 0.6663, 0.167, 0.0549], ["Si", 0.8326, 0.5001, 0.0549], ["Si", 0.9995, 0.8328, 0.055], ["Si", 0.0001, 0.3343, 0.0547], ["C", 0.1667, 0.5, 0.0686], ["C", 0.3333, 0.8333, 0.0686], ["C", 0.1667, 1.0, 0.0686], ["C", 0.3333, 0.3333, 0.0686], ["C", 0.5, 0.6667, 0.0686], ["C", 0.5, 0.1667, 0.0686], ["C", 0.6667, 0.5, 0.0686], ["C", 0.8333, 0.8333, 0.0686], ["C", 0.6667, 1.0, 0.0686], ["C", 0.8333, 0.3333, 0.0686], ["C", 0.0, 0.6667, 0.0686], ["C", 0.0, 0.1667, 0.0686], ["Si", 0.1667, 0.5, 0.11], ["Si", 0.3333, 0.8333, 0.11], ["Si", 0.1667, 1.0, 0.11], ["Si", 0.3333, 0.3333, 0.11], ["Si", 0.5, 0.6667, 0.11], ["Si", 0.5, 0.1667, 0.11], ["Si", 0.6667, 0.5, 0.11], ["Si", 0.8333, 0.8333, 0.11], ["Si", 0.6667, 1.0, 0.11], ["Si", 0.8333, 0.3333, 0.11], ["Si", 0.0, 0.6667, 0.11], ["Si", 0.0, 0.1667, 0.11], ["C", 0.1667, 0.6667, 0.1238], ["C", 0.3333, 0.0, 0.1238], ["C", 0.1667, 0.1667, 0.1238], ["C", 0.3333, 0.5, 0.1238], ["C", 0.5, 0.8333, 0.1238], ["C", 0.5, 0.3333, 0.1238], ["C", 0.6667, 0.6667, 0.1238], ["C", 0.8333, 0.0, 0.1238], ["C", 0.6667, 0.1667, 0.1238], ["C", 0.8333, 0.5, 0.1238], ["C", 0.0, 0.8333, 0.1238], ["C", 0.0, 0.3333, 0.1238], ["Si", 0.1667, 0.6667, 0.1651], ["Si", 0.3333, 0.0, 0.1651], ["Si", 0.1667, 0.1667, 0.1651], ["Si", 0.3333, 0.5, 0.1651], ["Si", 0.5, 0.8333, 0.1651], ["Si", 0.5, 0.3333, 0.1651], ["Si", 0.6667, 0.6667, 0.1651], ["Si", 0.8333, 0.0, 0.1651], ["Si", 0.6667, 0.1667, 0.1651], ["Si", 0.8333, 0.5, 0.1651], ["Si", 0.0, 0.8333, 0.1651], ["Si", 0.0, 0.3333, 0.1651], ["C", 1.0, 0.5, 0.1787], ["C", 0.1667, 0.8333, 0.1787], ["C", 0.0, 0.0, 0.1787], ["C", 0.1667, 0.3333, 0.1787], ["C", 0.3333, 0.6667, 0.1787], ["C", 0.3333, 0.1667, 0.1787], ["C", 0.5, 0.5, 0.1787], ["C", 0.6667, 0.8333, 0.1787], ["C", 0.5, 1.0, 0.1787], ["C", 0.6667, 0.3333, 0.1787], ["C", 0.8333, 0.6667, 0.1787], ["C", 0.8333, 0.1667, 0.1787], ["Si", 1.0, 0.5, 0.2201], ["Si", 0.1667, 0.8333, 0.2201], ["Si", 0.0, 0.0, 0.2201], ["Si", 0.1667, 0.3333, 0.2201], ["Si", 0.3333, 0.6667, 0.2201], ["Si", 0.3333, 0.1667, 0.2201], ["Si", 0.5, 0.5, 0.2201], ["Si", 0.6667, 0.8333, 0.2201], ["Si", 0.5, 1.0, 0.2201], ["Si", 0.6667, 0.3333, 0.2201], ["Si", 0.8333, 0.6667, 0.2201], ["Si", 0.8333, 0.1667, 0.2201], ["C", 0.1667, 0.6667, 0.2338], ["C", 0.3333, 0.0, 0.2338], ["C", 0.1667, 0.1667, 0.2338], ["C", 0.3333, 0.5, 0.2338], ["C", 0.5, 0.8333, 0.2338], ["C", 0.5, 0.3333, 0.2338], ["C", 0.6667, 0.6667, 0.2338], ["C", 0.8333, 0.0, 0.2338], ["C", 0.6667, 0.1667, 0.2338], ["C", 0.8333, 0.5, 0.2338], ["C", 0.0, 0.8333, 0.2338], ["C", 0.0, 0.3333, 0.2338], ["H", 0.1667, 0.6667, 0.2572], ["H", 0.3333, 0.0, 0.2572], ["H", 0.1667, 0.1667, 0.2572], ["H", 0.3333, 0.5, 0.2572], ["H", 0.5, 0.8333, 0.2572], ["H", 0.5, 0.3333, 0.2572], ["H", 0.6667, 0.6667, 0.2572], ["H", 0.8333, 0.0, 0.2572], ["H", 0.6667, 0.1667, 0.2572], ["H", 0.8333, 0.5, 0.2572], ["H", 0.0, 0.8333, 0.2572], ["H", 0.0, 0.3333, 0.2572], ["O", 0.3521, 0.8484, 0.8006], ["Y", 0.4533, 0.4966, 0.7928], ["Y", 0.5334, 0.2924, 0.8759], ["O", 0.6641, 0.3339, 0.9647], ["Y", 0.0625, 0.9546, 0.8802], ["O", 0.6563, 0.8234, 0.6319], ["O", 0.4747, 0.2642, 0.8012], ["O", 0.5406, 0.443, 0.9074], ["O", 0.7312, 0.4408, 0.8508], ["Y", 0.3761, 0.0482, 0.7759], ["N", 0.1997, 0.3177, 0.792], ["O", 0.5654, 0.1398, 0.9068], ["O", 0.6705, 0.3454, 0.636], ["O", 0.9608, 0.3515, 0.8454], ["Y", 0.678, 0.2683, 0.8127], ["Y", 0.7745, 0.2877, 0.933], ["O", 0.3117, 0.108, 0.8678], ["Y", 0.1688, 0.6952, 0.6661], ["O", 0.7166, 0.4142, 0.7219], ["O", 0.0281, 0.7385, 0.7706], ["O", 0.0088, 0.0133, 0.6335], ["Y", 0.9695, 0.8825, 0.7984], ["O", 0.0313, 0.0003, 0.7536], ["Y", 0.9722, 0.2383, 0.805], ["Y", 0.5186, 0.6452, 0.7275], ["O", 0.8501, 0.1654, 0.6356], ["O", 0.6975, 0.851, 0.9625], ["O", 0.4435, 0.4347, 0.8455], ["O", 0.5516, 0.522, 0.6873], ["Y", 0.1988, 0.2328, 0.7452], ["O", 0.4014, 0.6448, 0.7689], ["Y", 0.9806, 0.5577, 0.8597], ["O", 0.6353, 0.8225, 0.6897], ["O", 0.8456, 0.1434, 0.9057], ["O", 0.9542, 0.9002, 0.6915], ["Y", 0.1657, 0.5206, 0.9372], ["Y", 0.3232, 0.9181, 0.8436], ["N", 0.8672, 0.1583, 0.6996], ["O", 0.1718, 0.8506, 0.9031], ["N", 0.8756, 0.3763, 0.7781], ["O", 0.6026, 0.1097, 0.7735], ["Y", 0.2099, 0.6681, 0.7749], ["Y", 0.6429, 0.6738, 0.9289], ["N", 0.5765, 0.7629, 0.8892], ["Y", 0.4856, 0.3105, 0.7088], ["O", 0.9573, 0.4997, 0.9067], ["Y", 0.8035, 0.6381, 0.6867], ["Y", 0.3229, 0.3261, 0.9322], ["O", 0.6088, 0.8875, 0.7438], ["O", 0.2409, 0.4469, 0.8989], ["O", 0.1591, 0.8438, 0.6343], ["Y", 0.9894, 0.703, 0.9335], ["Y", 0.6792, 0.1852, 0.6608], ["O", 0.3275, 0.6754, 0.6334], ["Y", 0.7551, 0.2345, 0.737], ["Y", 0.352, 0.0008, 0.9345], ["N", 0.1537, 0.3331, 0.9605], ["Y", 0.692, 0.6338, 0.8445], ["O", 0.2212, 0.6811, 0.8536], ["Y", 0.4528, 0.9021, 0.7098], ["Y", 0.8145, 0.5566, 0.7611], ["O", 0.7567, 0.7061, 0.7331], ["Y", 0.9207, 0.0428, 0.9411], ["Y", 0.8281, 0.9437, 0.7303], ["O", 0.9865, 0.5081, 0.9642], ["O", 0.0159, 0.4976, 0.6384], ["O", 0.5004, 0.0008, 0.9642], ["O", 0.4878, 0.5071, 0.963], ["O", 0.5193, 0.0063, 0.6361], ["O", 0.1649, 0.8392, 0.9641], ["O", 0.3157, 0.1206, 0.7366], ["O", 0.8312, 0.1691, 0.9648], ["Y", 0.0725, 0.3184, 0.6735], ["O", 0.8224, 0.6752, 0.6378], ["O", 0.201, 0.9931, 0.8111], ["Y", 0.8239, 0.9663, 0.6622], ["O", 0.4387, 0.4216, 0.745], ["O", 0.1111, 0.1356, 0.9109], ["O", 0.1857, 0.3438, 0.6344], ["O", 0.8174, 0.6617, 0.964], ["Y", 0.0419, 0.2645, 0.8801], ["Y", 0.109, 0.8645, 0.7268], ["N", 0.571, 0.0563, 0.8407], ["O", 0.3283, 0.1603, 0.9624], ["O", 0.0452, 0.1212, 0.847], ["O", 0.5644, 0.1395, 0.7024], ["O", 0.2079, 0.2454, 0.6946], ["O", 0.0034, 0.653, 0.7016], ["O", 0.8325, 0.9964, 0.7936], ["O", 0.2954, 0.8449, 0.7445], ["O", 0.7183, 0.614, 0.7975], ["Y", 0.1807, 0.0341, 0.6638], ["O", 0.3311, 0.6761, 0.9636], ["Y", 0.6423, 0.9974, 0.8818], ["Y", 0.5822, 0.889, 0.7935], ["Y", 0.2701, 0.2135, 0.8279], ["O", 0.5384, 0.7014, 0.8238], ["O", 0.3454, 0.1752, 0.6349], ["O", 0.9369, 0.7675, 0.847], ["Y", 0.3869, 0.611, 0.8635], ["Y", 0.4858, 0.6475, 0.6589], ["O", 0.3371, 0.6574, 0.6938], ["O", 0.8889, 0.8312, 0.9152], ["O", 0.2612, 0.9106, 0.6886]]}, "structure_after_r2scan": {"lattice_angstrom": [[9.228, 5.328, 0.0], [-9.228, 5.328, 0.0], [0.0, 0.0, 45.768]], "sites_fractional": [["Si", 0.0014, 0.4973, 0.6013], ["Si", 0.1657, 0.8318, 0.5988], ["Si", 0.0062, 0.0046, 0.5987], ["Si", 0.1741, 0.3364, 0.5995], ["Si", 0.3329, 0.6714, 0.5981], ["Si", 0.3347, 0.1644, 0.6004], ["Si", 0.5022, 0.4987, 0.5895], ["Si", 0.6594, 0.8291, 0.5969], ["Si", 0.5029, 0.0004, 0.6002], ["Si", 0.6728, 0.3368, 0.6012], ["Si", 0.8339, 0.6689, 0.6019], ["Si", 0.8394, 0.1651, 0.5994], ["C", 0.1645, 0.6647, 0.5851], ["C", 0.3352, 0.9993, 0.5857], ["C", 0.1715, 0.1696, 0.5851], ["C", 0.3366, 0.5036, 0.5845], ["C", 0.4985, 0.8349, 0.5839], ["C", 0.5027, 0.3313, 0.5859], ["C", 0.669, 0.6663, 0.5843], ["C", 0.8335, 0.9966, 0.5855], ["C", 0.6715, 0.169, 0.5864], ["C", 0.8364, 0.5031, 0.587], ["C", 0.9995, 0.8342, 0.5859], ["C", 0.0042, 0.3331, 0.586], ["Si", 0.1658, 0.6665, 0.5441], ["Si", 0.3333, 0.9994, 0.5445], ["Si", 0.167, 0.1665, 0.5441], ["Si", 0.3331, 0.5006, 0.5427], ["Si", 0.4992, 0.8344, 0.5435], ["Si", 0.5005, 0.3318, 0.5433], ["Si", 0.6681, 0.667, 0.5427], ["Si", 0.8334, 0.9998, 0.544], ["Si", 0.6682, 0.1674, 0.5447], ["Si", 0.8347, 0.5009, 0.5451], ["Si", 0.9997, 0.833, 0.5444], ["Si", 0.0002, 0.333, 0.5445], ["C", 0.1667, 0.5, 0.5301], ["C", 0.3333, 0.8333, 0.5301], ["C", 0.1667, 1.0, 0.5301], ["C", 0.3333, 0.3333, 0.5301], ["C", 0.5, 0.6667, 0.5301], ["C", 0.5, 0.1667, 0.5301], ["C", 0.6667, 0.5, 0.5301], ["C", 0.8333, 0.8333, 0.5301], ["C", 0.6667, 1.0, 0.5301], ["C", 0.8333, 0.3333, 0.5301], ["C", 0.0, 0.6667, 0.5301], ["C", 0.0, 0.1667, 0.5301], ["Si", 0.1667, 0.5, 0.4887], ["Si", 0.3333, 0.8333, 0.4887], ["Si", 0.1667, 1.0, 0.4887], ["Si", 0.3333, 0.3333, 0.4887], ["Si", 0.5, 0.6667, 0.4887], ["Si", 0.5, 0.1667, 0.4887], ["Si", 0.6667, 0.5, 0.4887], ["Si", 0.8333, 0.8333, 0.4887], ["Si", 0.6667, 1.0, 0.4887], ["Si", 0.8333, 0.3333, 0.4887], ["Si", 0.0, 0.6667, 0.4887], ["Si", 0.0, 0.1667, 0.4887], ["C", 0.1667, 0.6667, 0.475], ["C", 0.3333, 0.0, 0.475], ["C", 0.1667, 0.1667, 0.475], ["C", 0.3333, 0.5, 0.475], ["C", 0.5, 0.8333, 0.475], ["C", 0.5, 0.3333, 0.475], ["C", 0.6667, 0.6667, 0.475], ["C", 0.8333, 0.0, 0.475], ["C", 0.6667, 0.1667, 0.475], ["C", 0.8333, 0.5, 0.475], ["C", 0.0, 0.8333, 0.475], ["C", 0.0, 0.3333, 0.475], ["Si", 0.1667, 0.6667, 0.4337], ["Si", 0.3333, 0.0, 0.4337], ["Si", 0.1667, 0.1667, 0.4337], ["Si", 0.3333, 0.5, 0.4337], ["Si", 0.5, 0.8333, 0.4337], ["Si", 0.5, 0.3333, 0.4337], ["Si", 0.6667, 0.6667, 0.4337], ["Si", 0.8333, 0.0, 0.4337], ["Si", 0.6667, 0.1667, 0.4337], ["Si", 0.8333, 0.5, 0.4337], ["Si", 0.0, 0.8333, 0.4337], ["Si", 0.0, 0.3333, 0.4337], ["C", 1.0, 0.5, 0.4201], ["C", 0.1667, 0.8333, 0.4201], ["C", 0.0, 0.0, 0.4201], ["C", 0.1667, 0.3333, 0.4201], ["C", 0.3333, 0.6667, 0.4201], ["C", 0.3333, 0.1667, 0.4201], ["C", 0.5, 0.5, 0.4201], ["C", 0.6667, 0.8333, 0.4201], ["C", 0.5, 1.0, 0.4201], ["C", 0.6667, 0.3333, 0.4201], ["C", 0.8333, 0.6667, 0.4201], ["C", 0.8333, 0.1667, 0.4201], ["Si", 1.0, 0.5, 0.3787], ["Si", 0.1667, 0.8333, 0.3787], ["Si", 0.0, 0.0, 0.3787], ["Si", 0.1667, 0.3333, 0.3787], ["Si", 0.3333, 0.6667, 0.3787], ["Si", 0.3333, 0.1667, 0.3787], ["Si", 0.5, 0.5, 0.3787], ["Si", 0.6667, 0.8333, 0.3787], ["Si", 0.5, 1.0, 0.3787], ["Si", 0.6667, 0.3333, 0.3787], ["Si", 0.8333, 0.6667, 0.3787], ["Si", 0.8333, 0.1667, 0.3787], ["C", 0.1667, 0.6667, 0.3649], ["C", 0.3333, 0.0, 0.3649], ["C", 0.1667, 0.1667, 0.3649], ["C", 0.3333, 0.5, 0.3649], ["C", 0.5, 0.8333, 0.3649], ["C", 0.5, 0.3333, 0.3649], ["C", 0.6667, 0.6667, 0.3649], ["C", 0.8333, 0.0, 0.3649], ["C", 0.6667, 0.1667, 0.3649], ["C", 0.8333, 0.5, 0.3649], ["C", 0.0, 0.8333, 0.3649], ["C", 0.0, 0.3333, 0.3649], ["H", 0.1667, 0.6667, 0.3415], ["H", 0.3333, 0.0, 0.3415], ["H", 0.1667, 0.1667, 0.3415], ["H", 0.3333, 0.5, 0.3415], ["H", 0.5, 0.8333, 0.3415], ["H", 0.5, 0.3333, 0.3415], ["H", 0.6667, 0.6667, 0.3415], ["H", 0.8333, 0.0, 0.3415], ["H", 0.6667, 0.1667, 0.3415], ["H", 0.8333, 0.5, 0.3415], ["H", 0.0, 0.8333, 0.3415], ["H", 0.0, 0.3333, 0.3415], ["Si", 0.9957, 0.5007, 0.0001], ["Si", 0.1655, 0.8319, 0.0], ["Si", 0.0004, 0.9992, 0.0092], ["Si", 0.1613, 0.3337, 0.9972], ["Si", 0.3317, 0.6671, 0.9986], ["Si", 0.3336, 0.1626, 0.9985], ["Si", 0.4933, 0.4983, 0.9984], ["Si", 0.6677, 0.8319, 0.9981], ["Si", 0.5006, 0.9983, 0.9993], ["Si", 0.6639, 0.3328, 0.9994], ["Si", 0.8232, 0.6602, 0.9998], ["Si", 0.8312, 0.1696, 0.0005], ["C", 0.1647, 0.6665, 0.0136], ["C", 0.332, 0.998, 0.0134], ["C", 0.168, 0.1677, 0.0128], ["C", 0.3287, 0.4985, 0.0129], ["C", 0.5014, 0.8323, 0.0126], ["C", 0.496, 0.332, 0.0126], ["C", 0.6611, 0.6644, 0.0133], ["C", 0.8325, 0.0006, 0.0136], ["C", 0.6645, 0.166, 0.0139], ["C", 0.8299, 0.4992, 0.0141], ["C", 0.9958, 0.8291, 0.0136], ["C", 0.9978, 0.3342, 0.0135], ["Si", 0.1669, 0.6666, 0.0546], ["Si", 0.3339, 0.9998, 0.0546], ["Si", 0.1681, 0.1681, 0.0554], ["Si", 0.3322, 0.5, 0.0541], ["Si", 0.5001, 0.8322, 0.0541], ["Si", 0.4994, 0.333, 0.0542], ["Si", 0.6643, 0.6653, 0.0544], ["Si", 0.8322, 0.9999, 0.0558], ["Si", 0.6663, 0.1671, 0.0547], ["Si", 0.8322, 0.4993, 0.0548], ["Si", 0.9992, 0.8315, 0.0558], ["Si", 1.0, 0.3345, 0.0546], ["C", 0.1667, 0.5, 0.0686], ["C", 0.3333, 0.8333, 0.0686], ["C", 0.1667, 1.0, 0.0686], ["C", 0.3333, 0.3333, 0.0686], ["C", 0.5, 0.6667, 0.0686], ["C", 0.5, 0.1667, 0.0686], ["C", 0.6667, 0.5, 0.0686], ["C", 0.8333, 0.8333, 0.0686], ["C", 0.6667, 1.0, 0.0686], ["C", 0.8333, 0.3333, 0.0686], ["C", 0.0, 0.6667, 0.0686], ["C", 0.0, 0.1667, 0.0686], ["Si", 0.1667, 0.5, 0.11], ["Si", 0.3333, 0.8333, 0.11], ["Si", 0.1667, 1.0, 0.11], ["Si", 0.3333, 0.3333, 0.11], ["Si", 0.5, 0.6667, 0.11], ["Si", 0.5, 0.1667, 0.11], ["Si", 0.6667, 0.5, 0.11], ["Si", 0.8333, 0.8333, 0.11], ["Si", 0.6667, 1.0, 0.11], ["Si", 0.8333, 0.3333, 0.11], ["Si", 0.0, 0.6667, 0.11], ["Si", 0.0, 0.1667, 0.11], ["C", 0.1667, 0.6667, 0.1238], ["C", 0.3333, 0.0, 0.1238], ["C", 0.1667, 0.1667, 0.1238], ["C", 0.3333, 0.5, 0.1238], ["C", 0.5, 0.8333, 0.1238], ["C", 0.5, 0.3333, 0.1238], ["C", 0.6667, 0.6667, 0.1238], ["C", 0.8333, 0.0, 0.1238], ["C", 0.6667, 0.1667, 0.1238], ["C", 0.8333, 0.5, 0.1238], ["C", 0.0, 0.8333, 0.1238], ["C", 0.0, 0.3333, 0.1238], ["Si", 0.1667, 0.6667, 0.1651], ["Si", 0.3333, 0.0, 0.1651], ["Si", 0.1667, 0.1667, 0.1651], ["Si", 0.3333, 0.5, 0.1651], ["Si", 0.5, 0.8333, 0.1651], ["Si", 0.5, 0.3333, 0.1651], ["Si", 0.6667, 0.6667, 0.1651], ["Si", 0.8333, 0.0, 0.1651], ["Si", 0.6667, 0.1667, 0.1651], ["Si", 0.8333, 0.5, 0.1651], ["Si", 0.0, 0.8333, 0.1651], ["Si", 0.0, 0.3333, 0.1651], ["C", 1.0, 0.5, 0.1787], ["C", 0.1667, 0.8333, 0.1787], ["C", 0.0, 0.0, 0.1787], ["C", 0.1667, 0.3333, 0.1787], ["C", 0.3333, 0.6667, 0.1787], ["C", 0.3333, 0.1667, 0.1787], ["C", 0.5, 0.5, 0.1787], ["C", 0.6667, 0.8333, 0.1787], ["C", 0.5, 1.0, 0.1787], ["C", 0.6667, 0.3333, 0.1787], ["C", 0.8333, 0.6667, 0.1787], ["C", 0.8333, 0.1667, 0.1787], ["Si", 1.0, 0.5, 0.2201], ["Si", 0.1667, 0.8333, 0.2201], ["Si", 0.0, 0.0, 0.2201], ["Si", 0.1667, 0.3333, 0.2201], ["Si", 0.3333, 0.6667, 0.2201], ["Si", 0.3333, 0.1667, 0.2201], ["Si", 0.5, 0.5, 0.2201], ["Si", 0.6667, 0.8333, 0.2201], ["Si", 0.5, 1.0, 0.2201], ["Si", 0.6667, 0.3333, 0.2201], ["Si", 0.8333, 0.6667, 0.2201], ["Si", 0.8333, 0.1667, 0.2201], ["C", 0.1667, 0.6667, 0.2338], ["C", 0.3333, 0.0, 0.2338], ["C", 0.1667, 0.1667, 0.2338], ["C", 0.3333, 0.5, 0.2338], ["C", 0.5, 0.8333, 0.2338], ["C", 0.5, 0.3333, 0.2338], ["C", 0.6667, 0.6667, 0.2338], ["C", 0.8333, 0.0, 0.2338], ["C", 0.6667, 0.1667, 0.2338], ["C", 0.8333, 0.5, 0.2338], ["C", 0.0, 0.8333, 0.2338], ["C", 0.0, 0.3333, 0.2338], ["H", 0.1667, 0.6667, 0.2572], ["H", 0.3333, 0.0, 0.2572], ["H", 0.1667, 0.1667, 0.2572], ["H", 0.3333, 0.5, 0.2572], ["H", 0.5, 0.8333, 0.2572], ["H", 0.5, 0.3333, 0.2572], ["H", 0.6667, 0.6667, 0.2572], ["H", 0.8333, 0.0, 0.2572], ["H", 0.6667, 0.1667, 0.2572], ["H", 0.8333, 0.5, 0.2572], ["H", 0.0, 0.8333, 0.2572], ["H", 0.0, 0.3333, 0.2572], ["O", 0.3446, 0.8095, 0.8017], ["Y", 0.4421, 0.4551, 0.7924], ["Y", 0.5198, 0.2663, 0.8754], ["O", 0.6676, 0.3331, 0.9644], ["Y", 0.0528, 0.9273, 0.8802], ["O", 0.6356, 0.8038, 0.6318], ["O", 0.4637, 0.225, 0.801], ["O", 0.5362, 0.431, 0.9055], ["O", 0.7202, 0.4024, 0.8502], ["Y", 0.3654, 0.0071, 0.7769], ["N", 0.1901, 0.2777, 0.7913], ["O", 0.5582, 0.1238, 0.9074], ["O", 0.673, 0.337, 0.6367], ["O", 0.9483, 0.3149, 0.8448], ["Y", 0.6667, 0.2281, 0.8127], ["Y", 0.7644, 0.2697, 0.9331], ["O", 0.2994, 0.0748, 0.8681], ["Y", 0.1617, 0.666, 0.6653], ["O", 0.7083, 0.3706, 0.7218], ["O", 0.021, 0.6968, 0.771], ["O", 0.0183, 0.0214, 0.6349], ["Y", 0.9593, 0.8409, 0.7974], ["O", 0.023, 0.9583, 0.7532], ["Y", 0.963, 0.1996, 0.8047], ["Y", 0.5127, 0.606, 0.7266], ["O", 0.8506, 0.1536, 0.6357], ["O", 0.7001, 0.8457, 0.9628], ["O", 0.4323, 0.3954, 0.8449], ["O", 0.5361, 0.476, 0.686], ["Y", 0.1899, 0.1907, 0.7448], ["O", 0.3977, 0.6106, 0.7691], ["Y", 0.9692, 0.5224, 0.8594], ["O", 0.651, 0.7625, 0.6886], ["O", 0.8407, 0.1215, 0.9062], ["O", 0.9557, 0.8685, 0.6906], ["Y", 0.1643, 0.5099, 0.9361], ["Y", 0.3106, 0.8804, 0.8447], ["N", 0.8546, 0.1111, 0.6989], ["O", 0.162, 0.8229, 0.9037], ["N", 0.8673, 0.3322, 0.7774], ["O", 0.5902, 0.0652, 0.7732], ["Y", 0.202, 0.6294, 0.7762], ["Y", 0.6354, 0.6628, 0.9287], ["N", 0.5456, 0.7467, 0.8929], ["Y", 0.4791, 0.2717, 0.7094], ["O", 0.947, 0.4739, 0.9067], ["Y", 0.7902, 0.6089, 0.6858], ["Y", 0.3204, 0.3143, 0.9322], ["O", 0.6018, 0.8473, 0.7415], ["O", 0.2328, 0.4227, 0.8987], ["O", 0.155, 0.8248, 0.6343], ["Y", 0.9795, 0.6822, 0.9339], ["Y", 0.6793, 0.1693, 0.661], ["O", 0.329, 0.6669, 0.6334], ["Y", 0.7457, 0.1902, 0.737], ["Y", 0.3433, 0.9821, 0.9346], ["N", 0.1515, 0.323, 0.9602], ["Y", 0.6859, 0.5924, 0.8424], ["O", 0.2086, 0.6414, 0.8534], ["Y", 0.441, 0.87, 0.7111], ["Y", 0.8091, 0.5143, 0.7602], ["O", 0.754, 0.6651, 0.733], ["Y", 0.914, 0.0311, 0.9404], ["Y", 0.8226, 0.904, 0.7287], ["O", 0.991, 0.5052, 0.9641], ["O", 0.0064, 0.4906, 0.6367], ["O", 0.4995, 0.9984, 0.9642], ["O", 0.4854, 0.4991, 0.9626], ["O", 0.517, 0.0017, 0.6354], ["O", 0.1549, 0.8331, 0.9642], ["O", 0.3102, 0.0813, 0.7371], ["O", 0.8302, 0.1603, 0.9649], ["Y", 0.0597, 0.2578, 0.6709], ["O", 0.815, 0.6783, 0.6371], ["O", 0.1885, 0.953, 0.8115], ["Y", 0.8155, 0.9237, 0.6607], ["O", 0.4296, 0.383, 0.7448], ["O", 0.1067, 0.113, 0.9114], ["O", 0.2022, 0.3573, 0.6345], ["O", 0.8177, 0.6601, 0.9645], ["Y", 0.0372, 0.239, 0.8797], ["Y", 0.098, 0.8223, 0.7267], ["N", 0.5547, 0.0286, 0.842], ["O", 0.3253, 0.1505, 0.9623], ["O", 0.0362, 0.0897, 0.8474], ["O", 0.5577, 0.1034, 0.7018], ["O", 0.1988, 0.201, 0.6942], ["O", 0.9915, 0.6179, 0.7002], ["O", 0.8223, 0.9571, 0.7929], ["O", 0.2847, 0.8035, 0.7453], ["O", 0.7118, 0.5729, 0.7965], ["Y", 0.1805, 0.0045, 0.6644], ["O", 0.324, 0.6685, 0.9632], ["Y", 0.6306, 0.9797, 0.8831], ["Y", 0.572, 0.844, 0.7916], ["Y", 0.2591, 0.1744, 0.8275], ["O", 0.5346, 0.6651, 0.8242], ["O", 0.3382, 0.1623, 0.6354], ["O", 0.9284, 0.7293, 0.8472], ["Y", 0.3824, 0.5837, 0.8639], ["Y", 0.4729, 0.6109, 0.6585], ["O", 0.3473, 0.6367, 0.6936], ["O", 0.8784, 0.8146, 0.9146], ["O", 0.2552, 0.8761, 0.6892]]}, "definitions": "The barrier for holes is the channel's valence edge less the insulator's, and that for electrons is the insulator's conduction edge less the channel's. By our own rule, the glass's valence edge passes over one filled level for every 20 anions, which in oxides usually puts it 0.2 to 0.7 eV under the highest, and with nitrogen can put it further. Its conduction edge passes over up to as many empty levels that are spread over fewer than ten atoms.", "run_times": ["r²SCAN and HSE06 on the channel's crystal (8 atoms): 8 s on 16 vCPUs (Intel Xeon).", "melt, quench and vibrations of the glass with PET-MAD, 6 runs (102 atoms): 1,821 to 2,378 s each on 4 vCPUs (AMD EPYC).", "r²SCAN relaxation of the glass in the DFT code, 6 runs (102 atoms): 200 to 579 s each on 16 vCPUs (AMD EPYC, Intel Xeon).", "levels of the glass in the DFT code, once with HSE06 and twice with dielectric-dependent PBE0, 6 runs (102 atoms): 327 to 630 s each on 16 vCPUs (AMD EPYC, Intel Xeon).", "melt and quench of the insulator on the channel with PET-MAD, 10 runs (272 atoms): 555 to 1,531 s each on 16 vCPUs (AMD EPYC, Intel Xeon).", "r²SCAN relaxation of the stack in the DFT code, 10 runs (368 atoms): 275 to 807 s each on 16 vCPUs (AMD EPYC, Intel Xeon)."]}